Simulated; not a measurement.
{"step": "IrCl3* → IrCl2* + Cl*", "covered_by": "Cl*, 8 in the cell, or 7.8 a nm²", "face": "Ir(111)", "about": "Part of a network of reactions for the thermal atomic layer deposition of Ir on itself. The slab was cut from the crystal at rev-vdW-DF2's lattice (a = 3.859 Å), and is 11.1 Å thick, with its lowest 67% of atoms held. In rev-vdW-DF2's tests of this slab with Cl, CO and an adatom, a finer k-mesh than the energies' moved an energy of adsorption by up to 0.02 eV (1.0%), a wider cell (where the site was the same) by 0.05 eV (2.3%), and more held layers by 0.06 eV (2.9%), where the percentages are of those energies' mean size.", "method": "Plane-wave PAW DFT in our DFT code. rev-vdW-DF2 made the structures and vibrations, from starts that learned potentials proposed, and r²SCAN+rVV10, optB88-vdW and RPBE are single points on those structures. optB88-vdW is close kin to rev-vdW-DF2, so their agreement shows little. RPBE has no dispersion, so it binds large fragments too weakly, to the slab and to each other. A star marks what is adsorbed. Energies are electronic, with no zero-point energy unless they say so. PET-MAD ran with D3 dispersion. The slab is Ir96, with its lowest 64 atoms held, in a cell of 1.03 nm² by 30 Å, with a dipole correction. Its k-mesh is 2×2 shifted for structures and 3×3 shifted for energies, which are extrapolated from a Gaussian smearing of 0.2 eV. Each energy had a search for lower electronic states. rev-vdW-DF2's also tested for a magnet, and the other methods have spin only where it found one. In a bond or a structure the slab's atoms are marked (s) and the layer's (l), and z is from the slab's highest atom under the layer alone. Atoms count as bonded within 1.22 times the sum of their covalent radii plus 0.1 Å, and hollows of different stacking aren't told apart. Wavenumbers are with the slab held still, so by the reduced mass the stretch of a bond to one of its atoms is too low, by up to about half where that atom is much the lighter. The layer is held still too, so the stretch of a heavy atom's bond to one of its light atoms can be several times too low. The layer's copies are spectators, and whatever the equation names is added to them. Every structure has that same count, which stay whole on the slab but are arranged anew, and its energy is taken against the layer alone, as its own search arranged it, which needn't be the lowest way. What is added can squeeze the spectators into the rest of a small cell, which can cost more than on a wide face at this coverage. Only a metal atom that is added, bare or in a complex, may bond to spectators, and not if one of its ligands is their like. Any other bond to one counts as another species, and so as another step. Whether such a layer would form, or last at a process's temperature, isn't tested here. Each reactant and product is at its lowest found, in a cell of its own with the whole layer. But IrCl3* was sought by landing the free molecule, so a lower form may lie behind a barrier. A path may pass through such a form, and the values still count from the given one.", "the_layer_alone_in_rev-vdW-DF2": {"copies_by_their_bonds": {"Cl to 1 Ir": 4, "Cl to 3 Ir": 4}}, "search": "The learned potential PET-MAD began 18 scans and 40 guesses with the bonds half made, tried tops in 80 further arrangements of the spectators, and refined the lowest.", "known_errors": ["Against 15 barriers of small molecules on Ru, Rh, Ir and NiAl, derived from measurements (three are those of functionals that match molecular beams, one of them RPBE), the mean absolute error was 0.41 eV (46% of the mean size) in rev-vdW-DF2, 0.50 (55%) in r²SCAN+rVV10, 0.35 (39%) in optB88-vdW and 0.16 (18%) in RPBE. On average rev-vdW-DF2 put the 7 from the gas 0.56 eV (77%) too low, the 5 splittings on the surface 0.29 eV (31%) too low and the 3 recombinations 0.28 eV (22%) too high. In rev-vdW-DF2, 29 differences between them of over 0.2 eV (0.87 on average) were 58% off, and 86% had the right sign. So rev-vdW-DF2 missed our pass mark (0.2 eV and 25%, with differences under 50% off and 85% right in sign). RPBE met it. Trends between faces are barely tested. No measured case had a halogen, a precursor or a large ligand, or was on Mo or a silicide.", "In all 26 whole reactions that were checked against tabulated enthalpies (of metal halides, carbonyls and RuO₄), all four methods put the way from the gaseous precursor to the film too far uphill, by a mean 1.6 to 1.9 eV a molecule (47% to 57% of the mean size). Their spread doesn't show this error, and how it's shared among the steps is unknown.", "That check is of clean faces. Among spectators only two values were checked, water's binding among O on Ru and CO's barrier to burning among O on Rh (with 0.44 of a layer, against the measured 0.5), and the mean absolute error was 0.18 eV (20% of the mean size) in rev-vdW-DF2, 0.33 (37%) in r²SCAN+rVV10, 0.18 (21%) in optB88-vdW and 0.27 (30%) in RPBE. These are too few for a pass.", "A lower arrangement may exist. A fragment that is no step's reactant has seldom had such a start.", "Of 161 random states and tops on covered faces, a search twice as long from another seed found one lower by over 0.1 eV for 29 (18%), by 1.12 eV at most, and only a higher one for 25. It found one for 1 of the 2 that had none.", "In 14 random cases with no spin in the narrower cells, VASP's r²SCAN+rVV10 gave the saddles' heights over their two ends within 0.008 eV of this program's on average (1.0% of their mean size), and 0.04 eV at worst."], "outcome": "Its barrier is unknown, which doesn't show that the step is slow. At the top that was found, a spectator had reacted or been pushed off, or an atom of the slab had left its site. That may mean that the layer leaves it no room or reacts with it, or only that the search failed.", "doubts": ["Some of these results are doubtful; see the notes after them."], "notes_on_the_results": {"doubts": ["In rev-vdW-DF2 3 of 5 starts of IrCl3* didn't stay as they were. The lowest of those bonded to a spectator, or changed or pushed off one, 0.42 eV above the given state.", "On PET-MAD 82 of 112 starts of IrCl3* on the clean face broke up, so it may split as it lands. Its state is only the lowest that stayed whole."]}, "run_times": ["a search for a fragment's layers with the learned potential PET-MAD (112 atoms): 2,053 s on 16 vCPUs (AMD EPYC).", "anneals by molecular dynamics, and relaxations with a learned potential, and not DFT (104 atoms): 101 s on one shared H100.", "relaxations with a learned potential, and not DFT (104 atoms): 1 s on one shared H100.", "rev-vdW-DF2 relaxation of a slab in our DFT code, 4 runs (104 atoms): 65 to 126 s each on 16 vCPUs (AMD EPYC).", "rev-vdW-DF2 single point on a slab in our DFT code, with a search for lower electronic states, 3 runs (104 to 108 atoms): 75 to 457 s each on 16 vCPUs (AMD EPYC).", "a search for a fragment's poses with the learned potential PET-MAD (100 atoms): 907 s on 16 vCPUs (AMD EPYC).", "a search for a step's saddles with the learned potential PET-MAD, 2 runs (100 to 108 atoms): 814 to 2,699 s each on 16 vCPUs (AMD EPYC).", "a search for a fragment's poses among spectators with the learned potential PET-MAD (108 atoms): 877 s on 16 vCPUs (Intel Xeon).", "rev-vdW-DF2 search for a saddle and its ends in our DFT code, with the learned potential PET-MAD choosing the steps (108 atoms): 3,776 s on 16 vCPUs (AMD EPYC).", "r²SCAN+rVV10 single point on a slab in our DFT code, with a search for lower electronic states, 2 runs (104 to 108 atoms): 242 to 507 s each on 16 vCPUs (AMD EPYC, Intel Xeon).", "optB88-vdW single point on a slab in our DFT code, with a search for lower electronic states, 2 runs (104 to 108 atoms): 56 to 262 s each on 16 vCPUs (AMD EPYC, Intel Xeon).", "RPBE single point on a slab in our DFT code, with a search for lower electronic states, 2 runs (104 to 108 atoms): 60 to 96 s each on 16 vCPUs (AMD EPYC, Intel Xeon).", "rev-vdW-DF2 force constants of an adsorbate by finite differences in our DFT code (108 atoms): 929 s on 16 vCPUs (Intel Xeon)."]}